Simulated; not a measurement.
{"formula": "FeGe", "space_group": "Pnma", "property": "band gap", "method": {"name": "HSE06, without phonons or spin–orbit coupling", "program": "dft", "known_error": "In our tests HSE06 closed several narrow gaps, of up to 0.3 eV, and an optical one of 0.75 eV. A zero can also be false where the real crystal has a lower symmetry."}, "notes": ["The remaining notes are on the crystal's structure and ground state.", "r²SCAN puts the magnetic metals Cr, Fe and Co too low in energy beside many of their compounds, so one that has been made can seem unstable, most of all where that element is among its competing phases.", "r²SCAN can give a metal moments that are too large, or that the real one lacks, and can choose the wrong order."], "caution": "The crystal's structure or ground state is in some doubt; see the notes after the results.", "structure": {"cell": {"a": 5.67, "b": 3.259, "c": 5.979}, "sites": [["Fe", "4c", 0.0055, 0.25, 0.1705], ["Ge", "4c", 0.1767, 0.25, 0.5772]], "relaxed_in": "r²SCAN", "starting_structure": "a calculated one from the Alexandria database"}, "values": {"band_gap_eV": 0.0}, "measured": ["Measured on FeGe (hexagonal kagome (CoSn type), P6/mmm): band gap 0 eV (metallic, no gap)."], "ground_state": {"method": "r²SCAN", "program": "dft", "energy_above_hull_meV_per_atom": 113, "band_gap_eV": 0.0, "magnetic_order": "ferromagnetic"}, "notes_on_the_results": {"notes": ["Neither spin has a gap at the Fermi level in HSE06.", "The remaining notes are on the crystal's structure and ground state.", "Another structure of this formula, one from the Materials Project in space group P6/mmm, lies 54 meV per atom below the crystal."]}, "run_times": {"this_property": ["HSE06 single point with band energies (8 atoms, 128 k-points, bands at 7 k-points, spin-polarised): 50 s on 16 vCPUs (AMD EPYC).", "HSE06 single point (8 atoms, 128 k-points, spin-polarised): 34 s on 16 vCPUs (AMD EPYC).", "Together these used 22 vCPU-minutes."]}}